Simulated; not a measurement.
{"formula": "Sc5Sb3N", "space_group": "P6_3/mcm", "property": "relaxed structure and formation energy", "method": {"name": "r²SCAN", "program": "dft", "known_error": "On compounds other than oxides and halides in our tests, it missed measured formation enthalpies by 0.06 eV per atom and volumes by 1.6% on average. Its competing phases and elements may have used any of our builds. Put on one zero, their energies agreed within 0.13 meV per atom in nine of ten, but about one magnetic run in fifty ended in another state."}, "notes": ["A learned potential took the relaxation's first steps, and DFT finished it. No distortion of lower symmetry was looked for, except any that an order of spins or orbitals brings, so the crystal may be unstable against one.", "The values with spin–orbit coupling rest on a further run, with no atom moved and the spins started along c. All the others leave it out.", "The hull is built from a list of measured and predicted phases of these elements, in the same method. Most of those were relaxed by a learned potential and then loosely by DFT, which in a few left the potential's cell as it was.", "In our tests the cohesive energies of 22 transition metals missed by 0.4 eV per atom on average, and a compound carries its elements' errors in proportion.", "The states at the Fermi level are averaged over about 0.1 eV.", "A label such as Sc1 counts that element's sites, in the structure's order.", "The formation energy is relative to hcp Sc (ferromagnetic in r²SCAN, unlike the real metal; the moments lower that metal by about 40 meV per Sc atom), rhombohedral Sb and N₂ molecules.", "Our list of phases has no other structure of this formula, so none was compared."], "caution": "Some of these results are doubtful; see the notes after them.", "structure": {"cell": {"a": 8.375, "c": 5.917}, "sites": [["Sc", "4d", "1/3", "2/3", 0], ["Sc", "6g", 0.2098, 0, 0.25], ["Sb", "6g", 0.5995, 0, 0.25], ["N", "2b", 0, 0, 0]], "relaxed_in": "r²SCAN", "before_relaxation": {"source": "a calculated one from the Alexandria database", "space_group": "P6_3/mcm", "cell": {"a": 8.405, "c": 5.93}, "sites": [["Sc", "4d", "1/3", "2/3", 0], ["Sc", "6g", 0.2097, 0, 0.25], ["Sb", "6g", 0.5984, 0, 0.25], ["N", "2b", 0, 0, 0]]}}, "values": {"formation_energy_eV_per_atom": -1.225, "energy_above_hull_meV_per_atom": 65, "cohesive_energy_eV_per_atom": 4.84, "band_gap_eV": 0.0, "states_at_fermi_level_per_eV_per_atom": 0.65, "unenhanced_sommerfeld_coefficient_mJ_per_K2_per_mol_of_atoms": 1.54, "density_g_per_cm3": 5.58, "volume_Å3_per_atom": 19.97, "magnetic_order": "ferromagnetic", "kind_of_order_is_decided_in_this_method": false, "net_moment_μB_per_formula_unit": 0.88, "formation_energy_with_spin_orbit_eV_per_atom": -1.224, "band_gap_with_spin_orbit_eV": 0.0, "dimensions_of_bonding": 3, "is_polar": false, "nearest_neighbours_Å": {"Sc–N": 2.3, "Sc–Sb": 2.91}, "neighbours": {"Sc1": "6 Sb at 2.95 Å and 2 Sc at 2.96 Å", "Sc2": "2 N at 2.30 Å (80° apart), 5 Sb (2 at 2.91, 1 at 3.26 and 2 at 3.36 Å) and 6 Sc (2 at 3.04 and 4 at 3.44 Å)", "Sb": "9 Sc at 2.91 to 3.36 Å and 2 Sb at 3.40 Å", "N": "6 Sc at 2.30 Å [NSc₆ octahedron, angles 83 to 97°]"}, "lowest_mixture_of_other_formulas": [{"formula": "Sc5Sb3", "space_group": "Pnma", "share_of_atoms": 0.444, "formation_energy_eV_per_atom": -0.973, "structure_is_from": "the Materials Project"}, {"formula": "ScSb", "space_group": "Fm-3m", "share_of_atoms": 0.333, "formation_energy_eV_per_atom": -1.121, "structure_is_from": "the Materials Project"}, {"formula": "ScN", "space_group": "Fm-3m", "share_of_atoms": 0.222, "formation_energy_eV_per_atom": -2.18, "structure_is_from": "the Materials Project"}], "energy_above_that_mixture_meV_per_atom": 65}, "notes_on_the_results": {"notes": ["The magnetic order is undecided, since the lowest states are too close to rank with confidence. DFT often gives a metal weak moments that the real one lacks, so this one's may not be real.", "Its states at the Fermi level have no value with spin–orbit coupling, since the ground state and the further runs with it and without it don't all have the same net moment, which may or may not be the coupling's doing."]}, "run_times": {"relaxation_and_ground_state": ["The learned potential PET-MAD, first guess at the structure, which DFT may not use (18 atoms): 13 s on 4 vCPUs (Intel Xeon).", "r²SCAN single point, 2 runs (18 atoms): 13 s (150 k-points, light settings) and 30 s (36 k-points, spin-polarised) on 4 vCPUs (AMD EPYC).", "r²SCAN single point, 16 runs (spin-polarised): from 7 s (18 atoms, 150 k-points, light settings) to 2.8 min (36 atoms, 108 k-points, light settings) on 16 vCPUs (AMD EPYC), summing to 16 min.", "r²SCAN relaxation (18 atoms, 175 k-points, spin-polarised, 5 steps): 24 s on 16 vCPUs (AMD EPYC).", "r²SCAN single point with band energies (18 atoms, 324 k-points, bands at 78 k-points, spin-polarised): 53 s on 16 vCPUs (AMD EPYC).", "r²SCAN single point with density of states (18 atoms, 80 k-points, 640-point k-mesh for the density of states, spin-polarised): 19 s on 16 vCPUs (AMD EPYC).", "r²SCAN+SOC single point with density of states (18 atoms, 80 k-points, 640-point k-mesh for the density of states): 53 s on 16 vCPUs (AMD EPYC).", "Together these used 5.1 vCPU-hours."]}}